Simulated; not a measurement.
{"formula": "Ti2CTe", "space_group": "P6_3/mmc", "property": "Bader charges", "method": {"name": "r²SCAN, with Bader's analysis of the density", "program": "our DFT code", "known_error": "In our tests on over 100 crystals, our DFT code's and VASP's mean charges of an element differed by 0.01 e in the median, and by about 0.3 e at most, in perchlorates, where our DFT code's match a calculation with all the electrons."}, "notes": ["A Bader charge is not an oxidation state: in a salt it's usually smaller, and in an alloy it also counts how the atoms share the space.", "Our own script averages the atoms' charges, and gives any maximum of the density on a bond between two like atoms of a non-metal or metalloid to those atoms.", "Electrons between the atoms, as in an electride, count as an atom's unless the density has a maximum there.", "The values leave out spin–orbit coupling."], "structure": {"cell": {"a": 3.354, "c": 12.402}, "sites": [["Ti", "4f", "1/3", "2/3", 0.5842], ["C", "2a", 0, 0, 0], ["Te", "2c", "1/3", "2/3", 0.25]], "relaxed_in": "r²SCAN", "starting_structure": "a calculated one from the Alexandria database"}, "values": {"mean_charges_e": {"Ti": 1.53, "C": -2.09, "Te": -0.97}, "mean_basin_volumes_Å3": {"Ti": 9.6, "C": 14.8, "Te": 26.4}}, "ground_state": {"method": "r²SCAN", "program": "our DFT code", "energy_above_hull_meV_per_atom": 88, "magnetic_order": "none"}, "run_times": {"this_property": ["Our DFT code, r²SCAN single point with Bader charges (8 atoms, 900 k-points): 21 s on 4 vCPUs (Intel Xeon)."]}}